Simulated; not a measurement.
{"formula": "ZrVFe", "space_group": "Amm2", "property": "relaxed structure and formation energy", "method": {"name": "r²SCAN", "program": "dft", "known_error": "On magnetic metals in our tests, it missed measured formation enthalpies by 0.08 eV per atom and volumes by 2% on average. Its competing phases and elements may have used any of our builds. Put on one zero, their energies agreed within 0.13 meV per atom in nine of ten, but about one magnetic run in fifty ended in another state."}, "notes": ["A learned potential took the relaxation's first steps, and DFT finished it. No distortion of lower symmetry was looked for, except any that an order of spins or orbitals brings, so the crystal may be unstable against one.", "The hull is built from a list of measured and predicted phases of these elements, in the same method. Most of those were relaxed by a learned potential and then loosely by DFT, which in a few left the potential's cell as it was.", "In our tests the cohesive energies of 22 transition metals missed by 0.4 eV per atom on average, and a compound carries its elements' errors in proportion.", "The states at the Fermi level are averaged over about 0.1 eV.", "A label such as Zr1 counts that element's sites, in the structure's order.", "The formation energy is relative to ω-Zr (lower in r²SCAN than its usual form), bcc V and ferromagnetic bcc Fe.", "The relaxed crystal is itself among the listed phases, one from the Materials Project.", "r²SCAN puts the magnetic metals Cr, Fe and Co too low in energy beside many of their compounds, so one that has been made can seem unstable, most of all where that element is among its competing phases. In our tests, the formation energies of CoSb, Co₂P, Zr₂Co, HfCo₂, FeGe, FeSi and Cr₃Si lay about 0.1 to 0.2 eV per atom above measured ones, but those of Pt's alloys with Cr or Fe (CrPt₃, FePt, FePt₃ and Fe₃Pt) lay about as far below.", "r²SCAN can give a metal moments that are too large, or that the real one lacks, and can choose the wrong order.", "r²SCAN's large moments on V made several metals' volumes over 5% too large in our tests."], "values": {"formation_energy_eV_per_atom": -0.098, "energy_above_hull_meV_per_atom": 10, "cohesive_energy_eV_per_atom": 5.11, "band_gap_eV": 0.0, "states_at_fermi_level_per_eV_per_atom": 0.64, "unenhanced_sommerfeld_coefficient_mJ_per_K2_per_mol_of_atoms": 1.51, "density_g_per_cm3": 6.95, "volume_Å3_per_atom": 15.77, "magnetic_order": "antiferromagnetic", "kind_of_order_is_decided_in_this_method": true, "net_moment_μB_per_formula_unit": 0.0, "dimensions_of_bonding": 3, "is_polar": true, "nearest_neighbours_Å": {"V–V": 2.51, "V–Fe": 2.52, "Zr–Fe": 2.95}, "neighbours": {"Zr1": "5 Fe (2 at 2.95, 2 at 2.97 and 1 at 3.00 Å), 7 V at 3.00 to 3.04 Å and 4 Zr (1 at 3.08, 2 at 3.13 and 1 at 3.26 Å)", "Zr2": "7 Fe at 2.96 to 3.02 Å, 5 V (2 at 3.00 and 3 at 3.01 Å) and 4 Zr (1 at 3.08, 1 at 3.12 and 2 at 3.13 Å)", "V1 and V3": "4 V at 2.51 to 2.59 Å, 2 Fe at 2.57 to 2.59 Å and 6 Zr at 3.01 to 3.04 Å [icosahedron]", "V2": "6 Fe (2 at 2.52, 2 at 2.54 and 2 at 2.55 Å) and 6 Zr at 3.00 Å [icosahedron]", "Fe1": "4 V (1 at 2.52, 1 at 2.57 and 2 at 2.59 Å), 2 Fe at 2.57 Å and 6 Zr (3 at 2.97 and 3 at 3.00 Å) [icosahedron]", "Fe2": "2 V at 2.54 and 2.55 Å, 4 Fe (1 at 2.55 and 3 at 2.57 Å) and 6 Zr (2 at 2.95, 2 at 2.96 and 2 at 3.02 Å) [icosahedron]"}, "lowest_mixture_of_other_formulas": [{"formula": "Zr3V4Fe2", "space_group": "P-1", "share_of_atoms": 0.75, "formation_energy_eV_per_atom": -0.073, "structure_is_from": "the Materials Project"}, {"formula": "ZrFe2", "space_group": "Fd-3m", "share_of_atoms": 0.25, "formation_energy_eV_per_atom": -0.199, "structure_is_from": "the Materials Project"}], "energy_above_that_mixture_meV_per_atom": 7}, "structure": {"cell": {"a": 8.398, "b": 5.122, "c": 8.799}, "sites": [["Zr", "4c", 0.1941, 0, 0], ["Zr", "4c", 0.314, 0, 0.3313], ["V", "2a", 0, 0, 0.4958], ["V", "2b", 0.5, 0, 0.8245], ["V", "4d", 0, 0.2475, 0.2491], ["Fe", "4c", 0.2516, 0, 0.663], ["Fe", "4e", 0.5, 0.2489, 0.0761]], "relaxed_in": "r²SCAN", "before_relaxation": {"source": "a calculated one from the Alexandria database", "space_group": "Amm2", "cell": {"a": 8.296, "b": 5.12, "c": 8.701}, "sites": [["Zr", "4c", 0.1971, 0, 0], ["Zr", "4c", 0.3154, 0, 0.333], ["V", "2a", 0, 0, 0.4976], ["V", "2b", 0.5, 0, 0.8241], ["V", "4d", 0, 0.2484, 0.2505], ["Fe", "4c", 0.2522, 0, 0.6653], ["Fe", "4e", 0.5, 0.2481, 0.0769]]}}, "notes_on_the_results": {"notes": ["The crystal lies 10 meV per atom above another structure of this formula, one from Alexandria in space group Imma. That structure has a formation energy of −0.107 eV per atom and 15.8 Å³ per atom, and is listed with 6 atoms in its primitive cell. On its own mesh of k-points, that structure's gap is zero in r²SCAN."]}, "run_times": {"relaxation_and_ground_state": ["The learned potential PET-OMat, first guess at the structure, which DFT may not use (12 atoms): 10 s on 4 vCPUs (Intel Xeon).", "r²SCAN single point (12 atoms, 48 k-points, spin-polarised): 87 s on 4 vCPUs (Intel Xeon).", "r²SCAN single point, 2 runs (12 atoms, spin-polarised, light settings): 2.0 min (180 k-points) and 2.5 min (192 k-points) on 16 vCPUs (AMD EPYC).", "r²SCAN relaxation, 3 runs (spin-polarised): from 20 s (12 atoms, 240 k-points, 6 steps) to 2.7 min (24 atoms, 120 k-points, 6 steps) on 16 vCPUs, summing to 4.7 min.", "r²SCAN single point, 10 runs (12 atoms, light settings): from 23 s (180 k-points) to 2.2 min (180 k-points, spin-polarised) on 4 vCPUs (Intel Xeon), summing to 11 min.", "r²SCAN single point, 22 runs (spin-polarised): from 11 s (24 atoms, 90 k-points, light settings) to 2.8 min (24 atoms, 256 k-points) on 16 vCPUs, summing to 16 min.", "r²SCAN single point, with its SCF unconverged (12 atoms, 180 k-points, spin-polarised, light settings): 9.6 min on 4 vCPUs (Intel Xeon).", "r²SCAN single point with band energies (24 atoms, 256 k-points, bands at 128 k-points, spin-polarised): 3.3 min on 16 vCPUs (Intel Xeon).", "Together these used 9.1 vCPU-hours."]}}